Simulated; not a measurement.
{"formula": "GeS", "space_group": "Imm2", "property": "infrared spectrum", "method": {"name": "r²SCAN+rVV10, from the harmonic vibrations at Γ and the Born charges, with the response to a field in r²SCAN", "program": "dft", "known_error": "In our tests of r²SCAN on 200 measured infrared and Raman lines of 41 crystals, half of the frequencies were within 1.6% and nine in ten within 7%, soft ones worst, but no intensity was compared with a measurement."}, "notes": ["Only a few kinds of bond are examined in naming a mode's motion, so it may also stretch others.", "The lines are at their harmonic, transverse frequencies. Stability away from Γ wasn't calculated. Intensities are areas, averaged over directions and for a mole of the formula as it's written. A relative one has the largest as 100, and is null where symmetry forbids the line. Brackets give the direction of the field that is absorbed. Only the main shares of the kinetic energy are given."], "caution": "Some of these results are doubtful; see the notes after them.", "structure": {"cell": {"a": 3.564, "b": 12.023, "c": 4.46}, "sites": [["Ge", "4d", 0, 0.1433, 0], ["S", "4d", 0, 0.3379, 0.136]], "relaxed_in": "r²SCAN+rVV10", "starting_structure": "a calculated one from the Alexandria database"}, "values": {"infrared_active_lines": 7, "strongest_line_cm-1": 224, "its_intensity_km_per_mol": 331, "total_intensity_km_per_mol": 771, "highest_polar_longitudinal_frequency_cm-1": 339, "lines": [{"frequency_cm-1": 95, "symmetry": "A2", "relative_intensity": null, "raman_active": true, "kinetic_energy": "Ge 86%"}, {"frequency_cm-1": 114, "symmetry": "A1 (∥ c)", "relative_intensity": 3, "raman_active": true, "kinetic_energy": "Ge 76%, S 24%"}, {"frequency_cm-1": 119, "symmetry": "B2 (∥ b)", "relative_intensity": 0, "raman_active": true, "kinetic_energy": "Ge 79%, S 21%"}, {"frequency_cm-1": 224, "symmetry": "B1 (∥ a)", "relative_intensity": 100, "raman_active": true, "kinetic_energy": "S 69%, Ge 31%", "motion": "stretches Ge–S"}, {"frequency_cm-1": 245, "symmetry": "A1 (∥ c)", "relative_intensity": 3, "raman_active": true, "kinetic_energy": "S 73%, Ge 27%"}, {"frequency_cm-1": 245, "symmetry": "A2", "relative_intensity": null, "raman_active": true, "kinetic_energy": "S 86%", "motion": "stretches Ge–S"}, {"frequency_cm-1": 279, "symmetry": "A1 (∥ c)", "relative_intensity": 90, "raman_active": true, "kinetic_energy": "S 72%, Ge 28%", "motion": "stretches Ge–S"}, {"frequency_cm-1": 286, "symmetry": "B2 (∥ b)", "relative_intensity": 8, "raman_active": true, "kinetic_energy": "S 73%, Ge 27%"}, {"frequency_cm-1": 309, "symmetry": "B2 (∥ b)", "relative_intensity": 30, "raman_active": true, "kinetic_energy": "S 75%, Ge 25%", "motion": "stretches Ge–S"}]}, "ground_state": {"method": "r²SCAN+rVV10", "program": "dft", "energy_above_hull_meV_per_atom": 80, "magnetic_order": "none"}, "notes_on_the_results": {"notes": ["By symmetry, the optical modes are 2A2, seen in Raman spectra alone; and 3A1 + B1 + 3B2, seen in both Raman and infrared spectra.", "The second strongest line, at 279 cm⁻¹, is 90% as strong as the strongest, so a small error could make them change places.", "The Born charges, as means over directions and each element's atoms, are 2.24 for Ge and −2.24 for S. A line's dipole needn't follow from the mean Born charges, since their principal values run from 1.54 to 2.75 for Ge and from −3.08 to −0.88 for S.", "In this method a strain lowers the structure's energy, so it is mechanically unstable, and these values are for it undistorted.", "The remaining notes are on the crystal's structure and ground state.", "Another structure of this formula, a measured one (COD 2107064) in space group Pnma, lies 60 meV per atom below the crystal.", "In r²SCAN+rVV10, a gap as narrow as this crystal's is often half the real one, or less."]}, "run_times": {"this_property": ["r²SCAN+rVV10 finite-difference Γ-point phonons with their ground state (4 atoms, 240 k-points): 25 s on 16 vCPUs (Intel Xeon).", "r²SCAN DFPT permittivity and Born charges with their ground state (4 atoms, 240 k-points, further k-points of its own for the field's response): 60 s on 4 vCPUs (Intel Xeon).", "Together these used 11 vCPU-minutes."]}}